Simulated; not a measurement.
{"formula": "La3Au4Ge4", "space_group": "C2/m", "property": "Mössbauer parameters", "of": {"nucleus": "197Au"}, "method": {"name": "r²SCAN", "program": "dft", "known_error": "Those of linear gold(I) were 11 to 38% too small, and those of square-planar gold(III) up to 1.9 mm/s off, most of all where the measured one is near zero."}, "notes": ["Spin–orbit coupling is left out, which can move the gradients at and beside Au. In our tests it moved some heavy elements' by next to nothing, and Bi's in Bi₂Se₃ by over half.", "The line was fitted to shifts from −1.47 to +2.45 mm/s, so one outside that range may be further off."], "structure": {"cell": {"a": 26.134, "b": 4.43, "c": 4.367, "beta": 99.57}, "sites": [["La", "2a", 0, 0, 0], ["La", "4i", 0.3499, 0, 0.8514], ["Au", "4i", 0.0947, 0, 0.6009], ["Au", "4i", 0.2509, 0, 0.2484], ["Ge", "4i", 0.1924, 0, 0.6901], ["Ge", "4i", 0.4515, 0, 0.4728]], "relaxed_in": "r²SCAN", "starting_structure": "a calculated one from the Alexandria database"}, "values": {"sites": {"Au1": {"isomer_shift_mm_per_s": null, "quadrupole_splitting_mm_per_s": 3.15, "Vzz_1e21_V_per_m2": 29.7, "asymmetry": 0.05, "Vzz_axis": "along c"}, "Au2": {"isomer_shift_mm_per_s": null, "quadrupole_splitting_mm_per_s": -1.21, "Vzz_1e21_V_per_m2": -11.4, "asymmetry": 0.11, "Vzz_axis": "at 55° to its shortest bond (to Ge)"}}}, "ground_state": {"method": "r²SCAN", "program": "dft", "energy_above_hull_meV_per_atom": 0, "magnetic_order": "none"}, "notes_on_the_results": {"notes": ["The parameters are for atoms at rest. Velocities are for the γ ray of 77.3 keV. The splitting has the sign of eQVzz, for the ground level's tabulated quadrupole moment Q of +547 mb (Stone, IAEA, INDC(NDS)-0833, 2021). A site's number counts its element's sites in the structure's order.", "At Au1 the isomer shift comes out as +4.09 mm/s.", "At Au2 the isomer shift comes out as +1.97 mm/s.", "By Löwdin's projections in the DFT code, Au1's d orbitals hold 9.54 electrons, and dxy + dx²−y² − (dxz + dyz)/2 − dz² is −0.07, with z along the axis of Vzz; Au2's d orbitals hold 9.60 electrons, and dxy + dx²−y² − (dxz + dyz)/2 − dz² is +0.05, with z along the axis of Vzz. These counts move charge from anions to cations, so they compare only between sites with like neighbours, and to about 0.03 electron. A positive imbalance makes Vzz more positive, but uneven p orbitals, which aren't counted, often outweigh it.", "The isomer shift is against a source in Pt, from the density at the nucleus by a straight line that is fitted to the measured shifts of 12 sites. It misses those by nearly a fifth of their range, so the shift isn't given as a value."]}, "run_times": {"this_property": ["r²SCAN single point with electric field gradients (11 atoms, 768 k-points): 2.1 min on 4 vCPUs (Intel Xeon).", "r²SCAN single point with electric field gradients on a coarser k-mesh as a check (11 atoms, 400 k-points): 1.8 min on 4 vCPUs (Intel Xeon).", "r²SCAN single point (11 atoms, 400 k-points): 20 s on 16 vCPUs (AMD EPYC).", "Together these used 21 vCPU-minutes."]}}